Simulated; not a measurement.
{"formula": "SrTe", "space_group": "Fm-3m", "property": "relaxed structure and ground state", "method": {"name": "OFR2", "program": "VASP 6.6.1", "in_general": "The crystal is relaxed with density functional theory in VASP, a plane-wave PAW code, using OFR2, a meta-GGA functional that takes the density's Laplacian in place of the orbitals' kinetic energy, with spin. DFT starts from a learned potential's guess (PET-MAD or PET-OMat) where that lies near the starting structure, and from the starting structure too where the guess goes far. A few collinear magnetic orders are tried wherever a moment survives, and the relaxation keeps the starting symmetry unless such an order lowers it. All this is at 0 K, for perfectly ordered crystals, without zero-point energy, spin–orbit coupling, a Hubbard U or long-range dispersion forces. VASP gives the energies, forces and stresses, and our own optimiser moves the atoms and the cell, with the stress corrected for the finite cutoff. In our tests 14 of 17 magnets with up to four atoms gave a result, for 4 to 38 core-hours each, and most larger ones hadn't after three hours on 16 CPUs. Its stress missed its energy's slope by enough to move the volumes of elemental H, Mn and Fe by 4 to 5%, and its forces on Zr were noisy by up to 0.08 eV/Å. Two elements that it doesn't take here converged in it to energies that seem too low by over 0.1 eV per atom, and a compound could do the same.", "caveats": ["Spin–orbit coupling, which is left out, may narrow this gap. In our tests on 257 tellurides, pooled over methods from PBE and r²SCAN to hybrids and G₀W₀, it took 0.2 eV off the gap in the median, and up to 0.6.", "In our tests this functional took one or more elements, which it isn't run on, to energies that seem too low by over 0.1 eV per atom. A compound could do the same."]}, "values": {"volume_Å3_per_atom": 36.29, "density_g_per_cm3": 4.92, "formation_energy_eV_per_atom": -1.873, "band_gap_eV": 1.91, "least_direct_gap_eV": 2.64, "magnetic_order": "none"}, "structure": {"cell": {"a": 6.622}, "sites": [["Sr", "4a", 0, 0, 0], ["Te", "4b", 0.5, 0.5, 0.5]], "relaxed_in": "OFR2", "starting_structure": "a calculated one from the Materials Project", "before_relaxation": {"space_group": "Fm-3m", "cell": {"a": 6.712}, "sites": [["Sr", "4a", 0, 0, 0], ["Te", "4b", 0.5, 0.5, 0.5]]}}, "notes_on_the_results": {"notes": ["Relaxed SrTe: space group Fm-3m, 2 atoms in the primitive cell, 36.29 Å³ per atom, 4.92 g/cm³", "Neighbours: Sr has 6 Te at 3.31 Å [SrTe₆ octahedron]. Te has 6 Sr at 3.31 Å.", "Formation energy: −1.873 eV per atom, from fcc Sr (space group Fm-3m) and trigonal Te (space group P3_121).", "Magnetism: no moments survive from a start with parallel spins.", "Band gap (OFR2): 1.91 eV, indirect, from Γ to X. The least direct gap is 2.64 eV, at X. Spin–orbit coupling, which is left out, may narrow this gap. In our tests on 257 tellurides, pooled over methods from PBE and r²SCAN to hybrids and G₀W₀, it took 0.2 eV off the gap in the median, and up to 0.6."]}, "run_times": {"this_calculation": ["VASP, OFR2 single point (2 atoms, 4×4×4 k-mesh, spin-polarised, light settings): 2.5 min on 4 vCPUs (AMD EPYC).", "The learned potential PET-OMat, finite-difference Hessian to precondition DFT's relaxation, 2 runs (2 atoms): 9 to 10 s each on 4 vCPUs (AMD EPYC).", "VASP, OFR2 relaxation, 2 runs (2 atoms, 3 steps): 2.9 min (4×4×4 k-mesh) and 3.5 min (7×7×7 k-mesh) on 4 vCPUs (AMD EPYC).", "VASP, OFR2 single point with band energies (2 atoms, 5×5×5 k-mesh, bands at 66 k-points): 3.0 min on 4 vCPUs (AMD EPYC).", "Together these used 49 vCPU-minutes."]}}